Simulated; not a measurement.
{"formula": "CaZn", "space_group": "Cmcm", "property": "surface energy and work function", "of": {"face": "(0 0 1)", "termination": "CaZn, with CaZn at 2.21 Å beneath it as cut"}, "method": {"name": "r²SCAN on a slab", "program": "dft", "known_error": "In our r²SCAN tests, work functions were 0.2 eV too low on average and up to 0.7 (37 faces of 16 crystals), and five elements' mean surface energies within 21% of measurement; compounds' are untested."}, "notes": ["The surface stress is rough: in our test on one face of a metal, it went from 0.8 to 1.9 N/m with the mesh and the thickness.", "The cut breaks 16.9 Ca–Zn (3.20 Å), 8.4 Ca–Ca (3.85 Å) and 4.2 Zn–Zn (2.60 Å) bonds per nm², for the two new faces together.", "The slab is bare and stoichiometric. A learned potential (PET-OMat) chose its cut and starting positions, from which r²SCAN relaxed it. A reconstruction may have been missed, and no other thickness was tried."], "values": {"surface_energy_J_per_m2": 0.77, "work_function_eV": 2.99, "tensile_surface_stress_averaged_over_directions_N_per_m": 0.3, "outer_atoms_move_out_from_slab_middle_A": {"Ca": -0.05, "Zn": -0.19}}, "structure": {"cell": {"a": 4.216, "b": 11.246, "c": 4.411}, "sites": [["Ca", "4c", 0, 0.1453, 0.25], ["Zn", "4c", 0, 0.4391, 0.25]], "relaxed_in": "r²SCAN", "starting_structure": "a calculated one from the Materials Project", "slab": {"atoms": 16, "thickness_A": 17.6, "surface_cell": {"a": 4.22, "b": 6.0, "gamma": 110.5}}}, "ground_state": {"method": "r²SCAN", "program": "dft", "energy_above_hull_meV_per_atom": 0, "magnetic_order": "none"}, "run_times": {"this_property": ["The learned potential PET-OMat, first guess at the structure, which DFT may not use (4 atoms): 11 s on 4 vCPUs (AMD EPYC).", "The learned potential PET-OMat, screening and relaxations of candidate slabs, 3 runs (at most 112 atoms): from 22 s (1 face) to 84 s (12 faces) on 16 vCPUs, summing to 2.3 min.", "r²SCAN relaxation in a fixed cell, 3 runs (cell with vacuum, 4 steps): from 11 s (12 atoms, 81 k-points) to 25 s (16 atoms, 54 k-points) on 16 vCPUs, summing to 51 s.", "r²SCAN single point, 3 runs (cell with vacuum): from 9 s (12 atoms, 169 k-points) to 14 s (16 atoms, 117 k-points) on 16 vCPUs (AMD EPYC), summing to 36 s.", "r²SCAN single point, 3 runs (4 atoms): from 30 s (2,535 k-points) to 42 s (1,989 k-points) on 4 vCPUs (Intel Xeon), summing to 1.9 min.", "Together these used 69 vCPU-minutes.", "These runs were for 3 cuts of its faces together."]}}